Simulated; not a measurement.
{"formula": "HfMnSi2", "space_group": "Pbam", "property": "orbital make-up of the electronic states", "method": {"name": "r²SCAN, with Löwdin's projections of the states", "program": "our DFT code", "known_error": "In our tests on 61 crystals, our DFT code and VASP agreed within 0.05 eV on a centre and 1 point on a share nine times in ten, but another choice of orbitals often changes a share by 10 to 60% of itself, and typically moves a centre by 0.1 eV, or by 0.3 for an early metal's d and 0.7 for a metal's p."}, "notes": ["Our DFT code projects the states on free atoms' orbitals, made orthogonal by Löwdin's method, and our own script averages over energy, so counts and shares are approximate.", "A shell's centre is the mean energy of the middle 80% of its filled states, over all its element's atoms, and its marks are the means around their 10% and 90% points. Its count includes its share of the bonds, so a formally empty shell has one too.", "Energies are from the Fermi level, and states are counted down to −12 eV, or −17 for Hf 5d and Si 3p. A shell may have gaps between its marks, so its centre is a mean and needn't be a level. Weight in a distant band can pull a mark far out, and the centre too.", "Densities of states are of both spins, and are converged to about 5%, except beside narrow peaks and in dips. Those at the Fermi level are averaged over about 0.1 eV, so beside a steep edge they take in its tail.", "The rest of the states lies in shells that aren't named, such as most elements' outer s, or in no orbital, as between the atoms. Most metals' empty p shells aren't projected on, so their neighbours' counts and shares take in part of that weight.", "These states are calculated without spin–orbit coupling, which would split Hf 5d.", "The remaining notes are on the crystal's structure and ground state.", "r²SCAN can give a metal moments that are too large, or that the real one lacks, and can choose the wrong order."], "values": {"filled_shells": {"Hf 5d": {"electrons_per_atom": 3.3, "centre_eV": -2.99, "lower_mark_eV": -7.6, "upper_mark_eV": -0.7}, "Mn 3d": {"electrons_per_atom": 6.0, "centre_eV": -2.28, "lower_mark_eV": -4.7, "upper_mark_eV": -0.7}, "Si 3p": {"electrons_per_atom": 2.9, "centre_eV": -4.0, "lower_mark_eV": -8.3, "upper_mark_eV": -1.5}}, "states_at_the_fermi_level_per_eV_per_atom": 0.23, "mean_states_per_eV_per_atom_in_ranges_from_the_fermi_level": {"−1.5 to 0 eV": 0.58, "−0.3 to 0 eV": 0.37, "0 to 0.3 eV": 0.39, "0 to 1.5 eV": 0.52}, "shares_at_the_fermi_level_percent": {"Mn 3d": 47, "Hf 5d": 31, "Si 3p": 15, "the rest": 8}, "states_at_the_fermi_level_per_eV_per_atom_of_its_element": {"Hf 5d": 0.29, "Mn 3d": 0.43, "Si 3p": 0.068}}, "structure": {"cell": {"a": 8.973, "b": 9.773, "c": 7.866}, "sites": [["Hf", "4g", 0.169, 0.1805, 0], ["Hf", "8i", 0.1734, 0.4523, 0.246], ["Mn", "4e", 0, 0, 0.2449], ["Mn", "8i", 0.0833, 0.7489, 0.2483], ["Si", "4g", 0.0384, 0.6184, 0], ["Si", "4g", 0.1243, 0.8965, 0], ["Si", "4h", 0.0438, 0.6218, 0.5], ["Si", "4h", 0.1101, 0.8972, 0.5], ["Si", "8i", 0.1656, 0.1804, 0.3507]], "relaxed_in": "r²SCAN", "starting_structure": "a calculated one from the Materials Project"}, "ground_state": {"method": "r²SCAN", "program": "our DFT code", "energy_above_hull_meV_per_atom": 0, "magnetic_order": "antiferromagnetic"}, "notes_on_the_results": {"notes": ["Within 1.5 eV of the Fermi level the density of states, per eV and atom and averaged over about 0.1 eV, is highest (0.79) at the lower end of that range. Within 1.5 eV of the Fermi level it is lowest (0.23) at the Fermi level."]}, "run_times": {"this_property": ["Our DFT code, r²SCAN single point with density of states (48 atoms, 80 k-points, 504-point k-mesh for the density of states, spin-polarised): 52 min on 16 vCPUs (Intel Xeon)."]}}